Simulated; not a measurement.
{"formula": "LaCuAsO", "space_group": "P4/nmm", "property": "Bader charges", "method": {"name": "r²SCAN, with Bader's analysis of the density", "program": "our DFT code", "known_error": "In our tests on over 100 crystals, our DFT code's and VASP's mean charges of an element differed by 0.01 e in the median, and by about 0.3 e at most, in perchlorates, where our DFT code's match a calculation with all the electrons."}, "notes": ["A Bader charge is not an oxidation state: in a salt it's usually smaller, and in an alloy it also counts how the atoms share the space.", "Our own script averages the atoms' charges, and gives any maximum of the density on a bond between two like atoms of a non-metal or metalloid to those atoms.", "Electrons between the atoms, as in an electride, count as an atom's unless the density has a maximum there."], "values": {"mean_charges_e": {"La": 2.0, "Cu": 0.18, "As": -0.84, "O": -1.35}, "mean_basin_volumes_Å3": {"La": 19.6, "Cu": 13.9, "As": 25.2, "O": 13.3}}, "structure": {"origin_choice": 2, "cell": {"a": 4.095, "c": 8.586}, "sites": [["La", "2c", 0.25, 0.25, 0.3584], ["Cu", "2a", 0.75, 0.25, 0], ["As", "2c", 0.25, 0.25, 0.848], ["O", "2b", 0.75, 0.25, 0.5]], "relaxed_in": "r²SCAN", "starting_structure": "a calculated one from the Open Quantum Materials Database"}, "ground_state": {"method": "r²SCAN", "program": "our DFT code", "energy_above_hull_meV_per_atom": 0, "magnetic_order": "none"}, "run_times": {"this_property": ["Our DFT code, r²SCAN single point with Bader charges (8 atoms, 576 k-points): 26 s on 4 vCPUs (AMD EPYC)."]}}